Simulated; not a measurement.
{"formula": "Tl2SeO4", "space_group": "Pnma", "property": "relaxed structure and ground state", "method": {"name": "revPBE", "program": "dft", "in_general": "The crystal is relaxed with density functional theory in a plane-wave PAW code, using revPBE, a GGA functional, with spin. DFT starts from a learned potential's guess (PET-MAD or PET-OMat) where that lies near the starting structure, and from the starting structure too where the guess goes far. A few collinear magnetic orders are tried wherever a moment survives, and the relaxation keeps the starting symmetry unless such an order lowers it. All this is at 0 K, for perfectly ordered crystals, without zero-point energy, spin–orbit coupling, a Hubbard U or long-range dispersion forces.", "caveats": ["Spin–orbit coupling, which is left out, may narrow this gap. In our tests on 202 insulators with thallium, pooled over methods from PBE and r²SCAN to hybrids and G₀W₀, it took 0.15 eV off the gap in the median, and up to 1.0."]}, "structure": {"cell": {"a": 8.119, "b": 6.094, "c": 17.865}, "sites": [["Tl", "4c", 0.1066, 0.25, 0.1431], ["Tl", "4c", 0.3266, 0.25, 0.9325], ["Se", "4c", 0.3095, 0.25, 0.5386], ["O", "4c", 0.3513, 0.25, 0.4468], ["O", "4c", 0.4765, 0.25, 0.5929], ["O", "8d", 0.1969, 0.0234, 0.558]], "relaxed_in": "revPBE", "starting_structure": "a measured one from the Crystallography Open Database", "before_relaxation": {"space_group": "Pnma", "cell": {"a": 7.938, "b": 6.084, "c": 10.965}, "sites": [["Tl", "4c", 0.0017, 0.25, 0.2162], ["Tl", "4c", 0.3283, 0.25, 0.9164], ["Se", "4c", 0.2915, 0.25, 0.5784], ["O", "4c", 0.218, 0.25, 0.4399], ["O", "4c", 0.495, 0.25, 0.5768], ["O", "8d", 0.2202, 0.032, 0.6448]]}}, "values": {"volume_Å3_per_atom": 31.57, "density_g_per_cm3": 4.15, "formation_energy_eV_per_atom": -0.769, "band_gap_eV": 3.84, "least_direct_gap_eV": 3.84, "magnetic_order": "none"}, "measured": ["The calculation began from the structure of COD 1533173 (Journal of Solid State Chemistry 177, 1127, 2004)."], "notes_on_the_results": {"notes": ["Relaxed Tl₂SeO₄: space group Pnma, 28 atoms in the primitive cell, 31.57 Å³ per atom, 4.15 g/cm³", "Neighbours: Tl1 has 3 O (1 at 2.62 and 2 at 2.76 Å) [distorted TlO₃ trigonal pyramid; 2 more O at 3.25 Å]. Tl2 has 7 O (3 at 2.80 to 2.88 and 4 at 3.31 to 3.38 Å). Se has 4 O (2 at 1.67 and 2 at 1.69 Å) [SeO₄ tetrahedron]. O1 has 1 Se at 1.67 Å and 1 Tl at 2.62 Å (Se–O–Tl 139°). O2 has 1 Se at 1.67 Å and 1 Tl at 2.88 Å (Se–O–Tl 135°). O3 has 1 Se at 1.69 Å and 3 Tl (1 at 2.76, 1 at 2.80 and 1 at 3.31 Å). The shortest Tl–Se distance is 3.64 Å.", "The strongest bonds, judged by their lengths, form chains, and the shortest contact between those is Tl–O at 3.31 Å.", "DFT ends in this structure both from the starting structure and from a learned potential's guess.", "Formation energy: −0.769 eV per atom, from hcp Tl (space group P6_3/mmc), trigonal Se (space group P3_121) and O₂ molecules.", "Magnetism: no moments survive from a start with parallel spins.", "Band gap (revPBE): 3.84 eV, direct, at a point near k = (0.36, 0, 0). The valence bands are as high at a point near k = (0.08, 0.25, 0), to within 0.01 eV. Spin–orbit coupling, which is left out, may narrow this gap. In our tests on 202 insulators with thallium, pooled over methods from PBE and r²SCAN to hybrids and G₀W₀, it took 0.15 eV off the gap in the median, and up to 1.0. Here k is in the reciprocal axes of the conventional cell."]}, "run_times": {"this_calculation": ["The learned potential PET-MAD, first guess at the structure, which DFT may not use (28 atoms): 12 s on 4 vCPUs (AMD EPYC).", "revPBE single point, 2 runs (28 atoms, spin-polarised): 35 s (16 k-points) and 38 s (24 k-points) on 4 vCPUs (Intel Xeon).", "revPBE relaxation, 3 runs (28 atoms): from 23 s (8 k-points, 2 steps) to 3.5 min (16 k-points, 19 steps) on 4 vCPUs (Intel Xeon), summing to 5.5 min.", "revPBE relaxation, 2 runs (28 atoms, 2 steps): 5 s (12 k-points) and 10 s (48 k-points) on 16 vCPUs (AMD EPYC).", "revPBE single point with band energies, 3 runs (28 atoms, 12 k-points): from 10 s (bands at 24 k-points) to 14 s (bands at 20 k-points) on 16 vCPUs, summing to 35 s.", "Together these used 41 vCPU-minutes."]}}